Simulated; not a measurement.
{"formula": "C6H8ClCuN2", "space_group": "C2/c", "property": "band gap", "method": {"name": "HSE06, without phonons or spin–orbit coupling, but for the values that name the coupling", "program": "dft", "known_error": "In our tests on 80 compounds of Cu or Ag, HSE06 missed the measured gap by 0.35 eV on average, and was usually too narrow."}, "notes": ["Coordinates of k are in the reciprocal axes of the conventional cell.", "The remaining notes are on the crystal's structure and ground state.", "r²SCAN binds monovalent Cu in halides too weakly against divalent Cu and the metal, by 0.3 to 0.5 eV for each Cu atom in our tests against measurement. So it makes the real CuCl, CuBr and CuI unstable, and halides with less Cu too stable."], "structure": {"cell": {"a": 18.705, "b": 6.97, "c": 12.394, "beta": 118.03}, "sites": [["N", "8f", 0.1305, 0.0889, 0.0436], ["N", "8f", 0.1385, 0.061, 0.7577], ["H", "8f", 0.0083, 0.2374, 0.0888], ["H", "8f", -0.007, 0.3233, 0.6074], ["H", "8f", 0.0378, 0.0787, 0.3493], ["H", "8f", 0.0816, 0.3972, 0.7406], ["H", "8f", 0.0706, 0.4462, 0.5929], ["H", "8f", 0.0851, 0.2983, 0.4173], ["H", "8f", 0.196, 0.3192, 0.1497], ["H", "8f", 0.2014, 0.189, 0.3413], ["Cu", "8f", 0.1623, 0.1529, 0.9181], ["C", "8f", 0.049, 0.1787, 0.4232], ["C", "8f", 0.0589, 0.3412, 0.6482], ["C", "8f", 0.0937, 0.0777, 0.5423], ["C", "8f", 0.0985, 0.1547, 0.6504], ["C", "8f", 0.168, 0.1835, 0.1507], ["C", "8f", 0.1714, 0.1111, 0.2559], ["Cl", "8f", 0.1996, 0.4784, 0.9585]], "relaxed_in": "r²SCAN+rVV10", "starting_structure": "a measured one from the Crystallography Open Database"}, "values": {"band_gap_eV": 2.56, "gap_type": "direct", "valence_top_at": "zone-boundary point k = (1, 0, 0)", "conduction_bottom_at": "zone-boundary point k = (1, 0, 0)", "least_direct_gap_eV": 2.56, "band_gap_with_spin_orbit_eV": 2.55}, "ground_state": {"method": "r²SCAN+rVV10", "program": "dft", "energy_above_hull_meV_per_atom": 190, "band_gap_eV": 1.49, "magnetic_order": "none"}, "notes_on_the_results": {"notes": ["The gap with spin–orbit coupling is HSE06's, less the 0.01 eV that the coupling takes from the gap in r²SCAN on this structure.", "The remaining notes are on the crystal's structure and ground state.", "Its volume ends 5% smaller than in the measured structure from which it began. The calculation leaves out thermal and zero-point expansion."]}, "run_times": {"this_property": ["HSE06 single point with band energies (72 atoms, 16 k-points, bands at 4 k-points): 37 s on 32 vCPUs (AMD EPYC).", "r²SCAN single point, 2 runs (72 atoms): 12 s (24 k-points) and 18 s (60 k-points) on 16 vCPUs (AMD EPYC).", "r²SCAN single point with band energies, 2 runs (72 atoms, 24 k-points): 18 s (bands at 23 k-points) and 24 s (bands at 52 k-points) on 16 vCPUs (AMD EPYC).", "r²SCAN+SOC single point with band energies (72 atoms, 24 k-points, with a search for the band edges over many further k-points): 48 s on 16 vCPUs (AMD EPYC).", "Together these used 52 vCPU-minutes.", "Of these, the runs added for a study of the band edges with spin–orbit coupling (methods run: r²SCAN, r²SCAN+SOC) used 32 vCPU-minutes.", "A calculation may also rest on runs that weren't added for it."]}}